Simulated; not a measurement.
{"formula": "Ca2AlF7", "space_group": "Pnma", "property": "vacancy", "of": {"defect": "Ca vacancy", "charge": 0}, "method": {"name": "r²SCAN supercell, relaxed in a fixed cell", "program": "dft", "known_error": "In 25 pure metals the vacancy's energy was 0.3 eV from the measured one on average and up to 1.1 eV off, and five vacancies other than O's in compounds with a gap were 0.2 to 1.1 eV too low; no alloy or metallic compound was checked, and of magnetic compounds only two oxides, whose O vacancies were 0.3 and 0.9 eV too high."}, "notes": ["Only the neutral defect was calculated, though in a crystal with a gap a charged one may cost less.", "An element's sites are numbered in the order in which the structure lists them.", "The remaining notes are on the crystal's structure and ground state.", "The gap of a halide in r²SCAN is typically 25 to 35% too narrow, by our tests."], "structure": {"cell": {"a": 7.677, "b": 6.987, "c": 9.525}, "sites": [["Ca", "4c", 0.1161, 0.25, 0.2415], ["Ca", "4c", 0.3044, 0.25, 0.8936], ["Al", "4c", 0.3118, 0.25, 0.5564], ["F", "4c", 0.0331, 0.25, 0.0088], ["F", "4c", 0.0967, 0.25, 0.6263], ["F", "4c", 0.374, 0.25, 0.1281], ["F", "8d", 0.1294, 0.5712, 0.1853], ["F", "8d", 0.2485, 0.5736, 0.9246]], "relaxed_in": "r²SCAN", "starting_structure": "a measured one from the Crystallography Open Database"}, "values": {"formation_energy_with_its_atom_put_in_its_element_eV": null, "element_as": null, "change_of_net_moment_muB": null}, "ground_state": {"method": "r²SCAN", "program": "dft", "energy_above_hull_meV_per_atom": 1, "magnetic_order": "none"}, "notes_on_the_results": {"notes": ["Its energy isn't settled. It changes the moments of atoms over 5.1 Å away by up to 0.4 μB, so either its own holes or electrons have settled far from it, or the whole supercell has turned magnetic. In a supercell of 80 atoms that repeats every 10.4 Å, the calculation gave 15.03 eV for the vacancy on Ca1, against fcc Ca (space group Fm-3m). The cell's net moment changed by 1.03 μB. A lone vacancy's energy in this crystal may be very different, so nothing here counts as a value. A learned potential (PET-OMat) gave DFT its first guess. Eight further starting structures for DFT had a new bond between two of the vacancy's anions. Those gave no clearly lower form."]}, "run_times": {"this_property": ["The learned potential PET-OMat, relaxations of a supercell with a vacancy (79 atoms, 2 defect positions): 79 s on 16 vCPUs (AMD EPYC).", "r²SCAN relaxation in a fixed cell, 25 runs (9 k-points): from 27 s (79 atoms, 5 steps) to 3.3 min (79 atoms, spin-polarised, 10 steps) on 16 vCPUs, summing to 30 min.", "r²SCAN single point, 52 runs (79 atoms, spin-polarised): from 24 s (9 k-points) to 3.5 min (16 k-points) on 16 vCPUs, summing to 55 min.", "r²SCAN single point, 2 runs (40 atoms): 28 s (18 k-points) and 44 s (32 k-points) on 4 vCPUs (Intel Xeon).", "Together these used 23 vCPU-hours.", "Its runs, timed or not, include those on the perfect crystal, but not any shared ones behind its element's energy."]}}